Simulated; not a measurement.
{"formula": "C14H17ClO3S", "space_group": "P2_1", "property": "refractive index and optical absorption", "method": {"name": "r²SCAN+rVV10 by independent particles, moved to HSE06's gap, without excitons, local fields, phonons or spin–orbit coupling", "program": "dft", "known_error": "In our tests on three crystals of molecules or rare-gas atoms the refractive index was 6 to 9% too high, partly because their relaxed cells are denser than the measured ones."}, "notes": ["Local fields, which are strong in a molecule or a molecular ion, would lower the index most along its bonds, and can halve the birefringence, though they hardly changed a carbonate's.", "The onsets rest on HSE06's gap, which is too narrow in such crystals, and leave out excitons, which lower a real edge and so take back much of that error, or reverse it. In our two tests, that gap lay 0.3 and 0.4 eV above the measured edge of absorption.", "Coordinates of k are in the reciprocal axes of the conventional cell.", "The remaining notes are on the crystal's structure and ground state.", "In a crystal of molecules, the gap in r²SCAN+rVV10 was typically 35 to 45% narrower than by G₀W₀ in our tests."], "structure": {"cell": {"a": 6.767, "b": 8.225, "c": 12.719, "beta": 98.34}, "sites": [["C", "2a", 0.0141, 0, 0.4111], ["C", "2a", 0.0292, 0.0223, 0.9209], ["C", "2a", 0.0247, 0.4247, 0.4962], ["C", "2a", 0.1406, 0.5675, 0.6591], ["C", "2a", 0.183, 0.9317, -0.0018], ["C", "2a", 0.2194, 0.4178, 0.4733], ["C", "2a", 0.2517, 0.0505, 0.0884], ["C", "2a", 0.3366, 0.5594, 0.6369], ["C", "2a", 0.3615, 0.8194, 0.2222], ["C", "2a", 0.375, 0.4856, 0.5429], ["C", "2a", 0.3885, 0.0931, 0.7219], ["C", "2a", 0.3941, 0.4483, 0.8704], ["C", "2a", 0.4122, 0.9817, 0.1738], ["C", "2a", 0.4897, 0.1963, 0.8117], ["H", "2a", 0.0958, 0.8717, 0.5585], ["H", "2a", 0.0989, 0.5529, 0.0402], ["H", "2a", 0.0953, 0.1298, 0.8904], ["H", "2a", 0.1104, 0.6279, 0.7307], ["H", "2a", 0.1102, 0.8262, 0.0287], ["H", "2a", 0.1651, 0.0094, 0.3927], ["H", "2a", 0.1225, 0.0861, 0.1255], ["H", "2a", 0.2072, 0.7833, 0.1961], ["H", "2a", 0.2505, 0.3588, 0.4013], ["H", "2a", 0.2853, 0.0068, 0.7495], ["H", "2a", 0.3091, 0.1698, 0.6593], ["H", "2a", 0.31, 0.1604, 0.0551], ["H", "2a", 0.3293, 0.7722, 0.924], ["H", "2a", 0.3817, 0.8263, 0.3087], ["H", "2a", 0.4448, 0.6208, 0.1216], ["H", "2a", 0.5033, 0.0241, 0.6892], ["H", "2a", 0.5264, 0.4816, 0.5244], ["O", "2a", 0.2927, 0.5458, 0.9105], ["O", "2a", 0.337, 0.295, 0.8535], ["O", "2a", 0.3512, 0.882, 0.9523], ["S", "2a", 0.4659, 0.1462, 0.2735], ["Cl", "2a", 0.0661, 0.402, 0.193]], "relaxed_in": "r²SCAN+rVV10", "starting_structure": "a measured one from the Crystallography Open Database"}, "values": {"refractive_index_at_long_wavelengths": 1.68, "electronic_permittivity": 2.84, "refractive_index_at_589_nm": 1.71, "refractive_index_at_589_nm_by_polarisation": {"along b": 1.66, "at 38° from c": 1.71, "at 46° from a": 1.76}, "birefringence_at_long_wavelengths": 0.091, "birefringence_at_589_nm": 0.104, "abbe_number": 36, "onset_of_direct_absorption_at_1_per_μm_eV": 4.96, "onset_above_band_gap_eV": 0.07, "onset_of_direct_absorption_at_10_per_μm_eV": 5.66, "direct_absorption_at_589_nm_per_μm": 0, "efficiency_of_an_ideal_solar_cell_0.5_μm_thick_by_direct_absorption_percent": 0.0}, "ground_state": {"method": "r²SCAN+rVV10", "program": "dft", "energy_above_hull_meV_per_atom": 167, "magnetic_order": "none"}, "notes_on_the_results": {"notes": ["Every transition is moved up by 1.01 eV, which makes the least direct gap 4.96 eV, as in HSE06. The band gap in HSE06 is 4.89 eV, and without phonons nothing is absorbed between the two.", "The transition across r²SCAN+rVV10's least direct gap, at a point near k = (0.44, 0, 0.22), is weak: its Kane energy 2|p|²/m is 0.03 eV, as a mean over polarisations. The first transition at that point whose mean Kane energy is 1 eV or more lies 0.80 eV higher.", "The polarisations' onsets lie close together: their spread, from where one reaches 1 per μm to where all do, is 0.03 eV.", "Up to 12 eV, the mean ε₂, smoothed by 0.1 eV, has peaks of 3.1 at 6.0 eV, 2.7 at 6.5 eV, 1.2 at 7.5 eV and 2.8 at 10.4 eV."]}, "run_times": {"this_property": ["HSE06 single point with band energies (72 atoms, 12 k-points, bands at 7 k-points): 35 s on 32 vCPUs (AMD EPYC).", "r²SCAN+rVV10 single point with independent-particle optics (72 atoms, 24 k-points, 275 bands, k·p interpolation between the k-points): 54 s on 16 vCPUs (AMD EPYC).", "r²SCAN+rVV10 single point with independent-particle optics (72 atoms, 24 k-points, 1 k-point for the optics, 108 empty bands): 70 s on 16 vCPUs (Intel Xeon).", "Together these used 52 vCPU-minutes."]}}